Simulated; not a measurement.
{"what": "Modifying a surface, as before an etch: O replaced by 2 F, on a rearranged form of fluorinated hexagonal La₂O₃(0001), with F", "coverage": "2 exchanges in the cell, which is 1.7 per nm², or 2/9 for each (1×1) cell of the unreconstructed face", "series": "The coverage changes, through 1, 2, 3, 4 and 6 in the cell.", "method": "Plane-wave PAW DFT in our DFT code, with a smooth cutoff centred on 570 eV, a Γ-centred 2×2 mesh, a dipole correction, and Gaussian smearing of 0.02 eV, extrapolated to zero. Slabs and gases were relaxed in r²SCAN+rVV10. RPBE, rev-vdW-DF2 and HSE06 are single points on the r²SCAN+rVV10 structures and lattice, and of those only rev-vdW-DF2 has dispersion. The cell keeps the untreated lattice, so a modified layer can be strained. Energies have no zero-point, thermal or spin–orbit terms, and none is a barrier. Each slab's energy had a search for lower electronic states, spin-polarised ones included (a lighter one in HSE06). Each gas is the lowest of a few shapes, in each functional's own lowest spin, which needn't be the measured ground state.", "starting_surface": "La₃₆F₁₈O₄₅, over 120.3 Å². The slab was cut from the bulk crystal, with 2 layers of five planes, of which the lowest is held. Some of the top layer's O were each exchanged for two F, at places that were sought with the learned potential PET-MAD and ranked in r²SCAN+rVV10. That layer is an oxyfluoride, with about a quarter of the F below the surface. Its back is bare and relaxed. The ending has many forms. This is the lowest that a search found in this cell, and an adsorbate may bring about a lower one. All that, and any count in its name, describes the surface as it was first made. A further search with nothing added, on learned potentials and then in DFT, found a rearranged form, which is the start here. Its energy against the first, in eV a cell, is -5.70 in r²SCAN+rVV10, -5.58 in RPBE and -5.46 in rev-vdW-DF2. Back bonds broken: 10 La–O and 21 La–F. New ones: 32 La–F and 12 La–O. Atoms other than H, N, O, S and halogens that lie over 1.2 Å from the first places that they best match: 9 La (up to 2.3 Å). A real surface needn't have this form.", "search": "Basin hopping with short anneals, on the learned potentials PET-MAD-XS and PET-MAD-S (1.6), which have no spin, tried 5,162 structures, with the added atoms on the surface, in its bonds and beneath it. From the lowest, 200 more were tried on another learned potential. The lowest from a search that began on the surface as it was first made was a start and a candidate too. The surface's own atoms could move, but none was added or lost beyond the exchange, which fixes only the net composition. A structure didn't count if a molecule had come off, if two like added atoms had bonded, if one lay among the held atoms, or if it stood over 6 Å above the starting top. DFT calculated 21 of them and relaxed 21, with PET-MAD-S choosing the optimiser's steps. The lowest in this cell needn't be the real surface's form, nor one that it can reach.", "known_errors": "This surface's values haven't been checked against measurements. On elemental metals, r²SCAN+rVV10 overbound 14 measured adatoms by a mean 12% of their bonds (0.41 eV), and RPBE erred by 5%. Against nine measured enthalpies of reactions among main-group gases, the bare electronic energies were off by a mean 2% (0.16 eV) in r²SCAN+rVV10, 8% in RPBE, 5% in rev-vdW-DF2 and 2% in HSE06. Against four of tungsten's fluorides, which also lack spin–orbit coupling, r²SCAN+rVV10 overbound by a mean 7% (0.9 eV). Removal energies haven't been checked against measurements, and aren't etch rates. They can jump by several eV between coverages, with how well the hole heals. Of about 1,600 whose remaining atoms another calculation also reached, a fifth were over 10% lower with the rest in its lowest known form. RPBE's removal energies can be far below the others'. In one test each on Si, TiN and HfO₂, relaxing the slabs in RPBE at its own volume raised them by 1, 5 and 19% (up to 0.65 eV), which closed under a fifth of that difference. A second search, twice as hard and from another seed, ended over 0.05 eV a cell above or below the first in 3 of 78 plain overlayers, and in 33 of 76 rebuilt layers. Those 33 differed by a median 3% of the mean reaction energy (0.04 eV), and four by over 10%. On the same structures and one k-point, VASP differed from our DFT code by a mean 0.7% in both 173 reaction energies (0.01 eV) and 100 removal energies (0.03 eV). Lower structures can still have been missed. A rebuilt layer's shift of levels depends on the structure that its search ended in, which all the methods share. In 76 such layers a second search moved it by a mean 22% (0.24 eV) in r²SCAN+rVV10, and by up to 2 eV, with a change of sign. It moved 78 plain overlayers' shifts by a mean 4%, and seven of those by 0.05 to 0.5 eV.", "lowest_structure_in_r²SCAN+rVV10": "Back bonds broken in the cell, besides those of the atoms that were exchanged: 0. Added atoms that lie beneath a neighbour: 2.", "reaction_energies_eV (negative is downhill)": [{"reaction": "O(surface) + 2 HF(g) → 2 F(surface) + H₂O(g)", "mean_from_the_starting_surface": {"r²SCAN+rVV10": -2.18, "RPBE": -1.45, "rev-vdW-DF2": -1.87, "HSE06": -1.87}, "methods_on_its_sign": "they agree", "mean_from_1_to_2_in_the_cell": {"r²SCAN+rVV10": -2.41, "RPBE": -1.82, "rev-vdW-DF2": -2.12, "HSE06": -2.2}}, {"reaction": "O(surface) + F₂(g) → 2 F(surface) + 1/2 O₂(g)", "mean_from_the_starting_surface": {"r²SCAN+rVV10": -5.32, "RPBE": -4.49, "rev-vdW-DF2": -4.86, "HSE06": -5.07}, "methods_on_its_sign": "they agree"}], "taking_off_an_atom": {"about": "The energy to take one atom of the surface into the gas, alone or with ligands from within 5 Å. PET-MAD-S ranked up to 12 unlike atoms that have enough within that reach, mostly with only their own and the nearest others, and DFT relaxed what the easiest of those left behind. That had no further search, so each value is an upper bound on its reaction's energy in this cell. A lone atom was taken from a modified site. Bonds and moves are net changes, since a like atom can drop into the hole. Only these products were tried.", "from_this_surface": [{"leaves_as": "LaF₃(g)", "its_unpaired_electrons_in_r²SCAN+rVV10": 0, "energy_eV": {"r²SCAN+rVV10": 5.69, "RPBE": 2.4, "rev-vdW-DF2": 4.76, "HSE06": 4.22}, "methods_on_the_sign": "they agree", "bonds_cut": {"La–O": 1, "La–F": 9}, "its_ligands": "It had 3 of its 3 ligands already.", "atoms_tried": 6, "largest_move_of_the_rest_Å": 0.49}]}, "the_modified_layer": {"about": "All in r²SCAN+rVV10, as means over each group. For the surface's own atoms, two numbers are the values before and after the modification. Bonds are judged by distance. A back bond joins two of the starting surface's atoms, other than H and terminal groups, and counts as broken once it's 25% longer or another atom has gone into it. ICOHP (more negative for a stronger covalent bond, and not a bond energy) and the bond order ICOBI come from our DFT code's own, still provisional projection, and compare only between bonds of the same elements. Bader's charges are left out where their basins are in doubt. Löwdin's depend on the projection, and show only trends.", "added_atoms": [{"atoms": "2 F, bonded to 4 La, with at least one of those over 0.6 Å above it", "height_over_those_Å": -0.14, "Bader_charge_e": -0.81, "Löwdin_charge_e": -0.43, "F–La": {"length_Å": 2.55, "range_Å": [2.35, 2.63], "ICOHP_eV": -2.2, "ICOBI": 0.23}}, {"atoms": "2 F, bonded to 2 La", "height_over_those_Å": 1.32, "Bader_charge_e": -0.79, "Löwdin_charge_e": -0.48, "F–La": {"length_Å": 2.386, "range_Å": [2.36, 2.41], "ICOHP_eV": -3.46, "ICOBI": 0.41}}], "lowest_and_highest_added_atom_over_the_starting_top_Å": [-2.08, 0.31], "mean_distance_to_the_nearest_like_added_atom_Å": {"F": 2.6}, "the_surface's_atoms": [{"atoms": "4 La, bonded to 1 F of the added atoms", "rise_Å": 0.02, "Bader_charge_e": [2.2, 2.22], "change_of_Löwdin_charge_e": 0.02, "back_bonds_an_atom": {"before": 7.5, "kept": 6.5, "lost_in_the_exchange": 1.0}, "kept_back_bonds": {"to": "F, O", "length_Å": [2.45, 2.441], "ICOHP_eV": [-3.09, -3.18], "ICOBI": [0.393, 0.408]}}, {"atoms": "2 La, bonded to 2 F of the added atoms", "rise_Å": 0.04, "Bader_charge_e": [2.22, 2.27], "change_of_Löwdin_charge_e": 0.06, "back_bonds_an_atom": {"before": 7.0, "kept": 6.0, "lost_in_the_exchange": 1.0}, "kept_back_bonds": {"to": "F, O", "length_Å": [2.463, 2.457], "ICOHP_eV": [-3.02, -2.98], "ICOBI": [0.388, 0.377]}}, {"atoms": "1 La, bonded to 4 F of the added atoms", "rise_Å": 0.2, "Bader_charge_e": [2.22, 2.33], "change_of_Löwdin_charge_e": 0.13, "back_bonds_an_atom": {"before": 7.0, "kept": 5.0, "lost_in_the_exchange": 2.0}, "kept_back_bonds": {"to": "F, O", "length_Å": [2.48, 2.47], "ICOHP_eV": [-2.81, -2.8], "ICOBI": [0.346, 0.339]}}], "broken_back_bonds_in_the_cell": 0}, "levels_eV": {"about": "The edges are the highest filled and lowest empty levels on the mesh, from the vacuum over the top face. The whole slab's are often states of its untreated back, so the upper half's take only levels with a third or more of their weight above about the starting slab's middle, and can jump by 1 eV or more as a level crosses that share. They are a thin slab's, which may be surface states, and aren't the bulk's ionisation energy or electron affinity.", "edges": {"r²SCAN+rVV10": {"before": {"whole_slab": [-5.61, -1.07], "upper_half": [-6.32, -1.07]}, "after": {"whole_slab": [-5.92, -1.41], "upper_half": [-6.6, -1.41]}}, "HSE06": {"before": {"whole_slab": [-6.22, -0.87], "upper_half": [-7.08, -0.87]}, "after": {"whole_slab": [-6.55, -1.11], "upper_half": [-7.3, -1.0]}}}, "rise_of_the_vacuum_level_over_the_held_atoms'_potential": {"r²SCAN+rVV10": 0.32, "RPBE": 0.3, "rev-vdW-DF2": 0.31, "HSE06": 0.34}}, "other_structures": {"others_that_r²SCAN+rVV10_relaxed_to_within_0.01_to_0.2_eV_a_cell": 5, "some_with_other_sites_or_bonds (which needn't be the next lowest)": [{"r²SCAN+rVV10_energy_above_this_one_eV_a_cell": 0.2, "added_atoms": "2 F bonded to 3 La, with at least one of those over 0.6 Å above it; 1 F bonded to 3 La; 1 F bonded to 4 La, with at least one of those over 0.6 Å above it. Broken bonds of the surface's own: 0."}, {"r²SCAN+rVV10_energy_above_this_one_eV_a_cell": 1.9, "added_atoms": "3 F bonded to 2 La; 1 F bonded to 3 La. Broken bonds of the surface's own: 0."}]}, "structure": {"about": "Relaxed in r²SCAN+rVV10, in Cartesian Å, and without its 54 deepest atoms.", "cell": [[11.786, 0.0, 0.0], [-5.893, 10.207, 0.0], [0.0, 0.0, 31.0]], "added": ["F -0.76 8.81 13.62", "F -2.12 6.45 13.62", "F 0.19 9.20 11.23", "F -1.99 5.43 11.23"], "others": ["F 9.76 1.16 13.45", "F 1.99 1.18 13.36", "F 5.86 7.88 13.36", "F 3.93 4.53 13.30", "F -0.03 4.55 13.26", "F 1.94 7.95 13.26", "F 5.90 1.21 13.20", "F 7.79 4.48 13.20", "La -0.10 6.85 12.38", "La 11.75 0.01 12.27", "La 9.80 3.31 12.26", "La 7.92 0.05 12.26", "La 7.81 6.84 12.22", "La 3.86 0.02 12.22", "La 1.95 3.43 12.18", "La 3.89 6.80 12.18", "La 5.86 3.41 12.14", "O -4.08 9.15 11.61", "O -0.04 2.26 11.52", "O 3.91 9.10 11.52", "O 1.94 5.68 11.51", "O 7.90 2.24 11.46", "O 3.90 2.27 11.43", "O 5.87 5.69 11.43", "F -1.93 7.91 11.29", "F 0.00 6.80 9.85", "F 11.77 0.00 9.80", "F 7.86 6.79 9.79", "F -1.95 10.21 9.79", "F 7.88 0.00 9.78", "F 9.83 3.37 9.78", "F 1.93 3.40 9.77", "F 3.91 6.83 9.77", "F 5.91 3.39 9.75", "La 1.94 5.68 8.72", "La -3.93 9.07 8.72", "La 5.89 5.67 8.71", "La 3.92 2.26 8.71", "La -0.01 2.26 8.70", "La 3.93 9.08 8.70", "La 7.86 2.26 8.70", "La -0.01 9.06 8.66", "La -1.96 5.68 8.66"]}, "run_times": ["r²SCAN+rVV10 relaxation of the starting surface in our DFT code, with other functionals' single points, 2 runs (99 atoms): 763 to 1,169 s each on 16 vCPUs (AMD EPYC, Intel Xeon).", "r²SCAN+rVV10 relaxations of a gas in our DFT code, with other functionals' single points, 5 runs (2 to 4 atoms): 143 to 1,851 s each on 8 vCPUs (AMD EPYC, Intel Xeon).", "relaxations with the treatment undone, on the learned potential PET-MAD-S (1.6): 122 s on 16 vCPUs (Intel Xeon 6975P-C).", "HSE06 single points in our DFT code, from r²SCAN+rVV10's states, 2 runs (99 to 101 atoms): 49 to 93 s each on one H100.", "basin hopping on the learned potentials PET-MAD-XS and PET-MAD-S (1.6), 2 runs (101 atoms): 785 to 1,094 s each on 16 vCPUs (AMD EPYC).", "random changes to structures, with no calculation: 8 s on 4 vCPUs (AMD EPYC).", "relaxations with a learned potential, and not DFT (101 atoms): 8 s on one shared H100.", "r²SCAN+rVV10 relaxations of a coverage's candidates in our DFT code, with other functionals' single points (101 atoms): 5,484 s on 16 vCPUs (Intel Xeon).", "r²SCAN+rVV10 relaxations of the surfaces that products leave behind, in our DFT code, with other functionals' single points (97 atoms): 1,038 s on 16 vCPUs (AMD EPYC)."]}